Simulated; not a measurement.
{"formula": "MgCd7Te8", "space_group": "F-43m", "property": "point defect", "of": {"defect": "Te vacancy", "site": ["Te", "16e", 0.625, 0.625, 0.625]}, "method": {"name": "r²SCAN+rVV10 supercell at one k-point, searched from several starting structures in PBEsol, corrected for its size, and set against HSE06's band edges", "program": "VASP 6.6.1, with our DFT code for the band edges and the permittivity, and pydefect 0.10.1 for the correction", "known_error": "Seven anion vacancies' levels were 0.6 eV from measured ones on average; formation energies were 0.5 eV off for Schottky and Frenkel pairs, nearly all in halides, and a like calculation of neutral oxygen vacancies was 0.8 eV off."}, "notes": ["Only the nearest neighbours are listed, so longer bonds may be left out.", "The remaining notes are on the crystal's structure and ground state.", "The gap in r²SCAN+rVV10 is typically 20 to 30% too narrow, by our tests.", "With spin–orbit coupling a gap in r²SCAN+rVV10 is usually too narrow, so it needn't be nearer the real one than the gap without."], "caution": "Some of these results are doubtful; see the notes after them.", "structure": {"cell": {"a": 13.013}, "sites": [["Mg", "4a", 0, 0, 0], ["Cd", "4b", 0.5, 0.5, 0.5], ["Cd", "24g", 0.0007, 0.25, 0.25], ["Te", "16e", 0.1236, 0.1236, 0.1236], ["Te", "16e", 0.625, 0.625, 0.625]], "relaxed_in": "r²SCAN+rVV10", "starting_structure": "an ordered model of a disordered alloy, made by putting other elements into a structure from the Materials Project or the Crystallography Open Database and relaxing it with the learned potential PET-OMat"}, "values": {"host_band_gap_eV": 1.76, "stable_charges": [2, 0], "further_charges_may_be_stable": true, "transition_levels": [{"charges": "+2/0", "above_valence_band_eV": 0.83, "below_conduction_band_eV": 0.93}], "formation_energy_with_fermi_level_at_valence_band_top_eV": {"+2": 0.1, "+1": 1.41, "0": 1.76}, "formation_energy_with_fermi_level_in_mid_gap_eV": 1.76, "growth_for_these_energies": {"favours_the_defect": "most", "chemical_potentials_from_elements_at_0_K_eV": {"Te": -1.03}, "in_equilibrium_with": ["elemental Cd", "solid MgTe from the Materials Project"]}, "opposite_growth": {"chemical_potentials_from_elements_at_0_K_eV": {"Te": -0.09}, "in_equilibrium_with": ["solid CdTe from the Materials Project", "solid MgTe₂ from the Materials Project"], "adds_to_formation_energy_eV": 0.95}, "capture_of_a_carrier": {"charge_before": 1, "captures": "hole", "zero_phonon_line_eV": 1.31, "relaxation_energy_eV": 1.06, "mean_phonon_energy_meV": 8, "huang_rhys_factor": 141.2, "classical_barrier_to_nonradiative_capture_eV": 0.01, "emission_peak_if_radiative_eV": null, "emission_width_at_300_K_eV": null}}, "ground_state": {"method": "r²SCAN+rVV10", "program": "our DFT code", "energy_above_hull_meV_per_atom": 1, "magnetic_order": "none"}, "notes_on_the_results": {"notes": ["Charges from +2 to 0 were calculated, in a supercell of 64 atoms whose images lie 13.0 Å apart. There, at one mean-value k-point, away from Γ, VASP relaxed eight defect structures with PBEsol, and then, with r²SCAN+rVV10, the best at each charge that the defect held. A relaxation stops, often at its first step in the second functional, once it is predicted to gain under 4 meV more in the first or 8 meV in the second, and that gain is counted. One that runs out of steps may have up to 50 meV left. The size correction (after Kumagai and Oba) uses a static permittivity of 9.9. Of two sites it is on the one that is lowest at a charge of +2, by 0.19 eV in PBEsol. Its other charges were started only there, and on another site its levels may differ.", "Aligned by the mean electrostatic potential, HSE06's valence-band top lies 0.23 eV below r²SCAN+rVV10's, and its conduction-band bottom 0.17 eV above r²SCAN+rVV10's, whose gap is 1.36 eV with the supercell's settings. These values leave out spin–orbit coupling, which narrows the ground state's gap by 0.26 eV. Unless it is said below, a deep level stays put while those edges move, so its depth changes by that edge's shift.", "The level (+2/0) takes more than one electron at once (negative U), and there the charge +1 lies 0.48 eV higher.", "At a charge of +2, its 4 nearest Cd (at first 2.82 Å away) move about 0.7 Å outwards. At a charge of 0, one Cd atom nearby moves 1.0 Å towards the site, and then has 1 Cd at 2.80 Å and 3 Te at 2.97 to 3.15 Å, while 2 other Cd atoms move 0.6 to 0.8 Å.", "These energies put the crystal 1 meV per atom above its competing phases of other formulas, which is within the functional's error, so it is taken as level with them, which narrows the chemical potentials' range or fixes them.", "At a charge of +1 the defect can capture a hole from the valence-band top, which frees 1.31 eV. The atoms then move, by 16.6 amu^½ Å in mass-weighted distance, and give 1.06 eV to phonons, so the emission peaks at 0.25 eV. Of that relaxation, 0.02 eV is the correction for the cell's size, mostly for the ions' polarisation beyond it. The motion and its forces are only those within the cell. By the forces that set off that motion, the phonons' mean energy is 8 meV, and so the Huang–Rhys factor is 141. That makes the band 0.21 eV wide at half its height in the cold, and 0.55 eV at 300 K. The two states' parabolas cross 0.01 eV up, which is the classical barrier to capture without light. Any error in HSE06's gap passes into these energies. This capture is at the level (+2/+1), 1.31 eV above the valence-band top and 0.45 eV below the conduction-band bottom. That isn't among the levels above, since the state at a charge of +1 misses being stable by 0.48 eV where it comes nearest. In that state, with one unpaired electron and 39% of the atoms' spin on two Cd, its 4 nearest Cd (at first 2.82 Å away) move by up to 0.5 Å outwards and 0.3 Å inwards. Stiff modes rule the phonons' mean energy, so the Huang–Rhys factor is a lower bound. By these energies so much of what the capture frees goes to phonons that it would hardly give light, so its peak and width are only for information. In our tests in GaN, this method's emission peaks were 0.15 to 0.9 eV too low.", "No run was made at a negative charge, since the search stops where PBEsol shows no level of the defect's own for more electrons, so such a state isn't ruled out.", "A separate search, for the crystal's doping limits, found this defect lower, with a formation energy at the valence-band top of 5.01 eV at a charge of −2, though perhaps on another site. So a stable charge or a level may be missing or wrong here.", "The remaining notes are on the crystal's structure and ground state.", "The ground state's band edges weren't searched for again with spin–orbit coupling, so its gap with that may be too wide."]}, "run_times": {"this_property": ["Our DFT code, r²SCAN single point, 2 runs (16 atoms): 9 s (16 k-points) and 15 s (4×4×4 k-mesh) on 4 vCPUs (AMD EPYC).", "Our DFT code, r²SCAN single point with band energies, 3 runs (16 atoms): from 10 s (16 k-points, bands at 2 k-points) to 31 s (16 k-points, bands at 22 k-points) on 4 vCPUs, summing to 62 s.", "Our DFT code, HSE06 single point (16 atoms, 3×3×3 k-mesh): 90 s on 16 vCPUs (AMD EPYC).", "Our DFT code, r²SCAN DFPT Γ-point phonons, permittivity and Born charges with their ground state (16 atoms, 4×4×4 k-mesh, 4×4×4 k-mesh for the density and further k-points of its own for the field's response): 2.1 min on 16 vCPUs (AMD EPYC).", "pydefect, finite-size charge corrections, 9 runs: 2 to 5 s each on 4 vCPUs, summing to 21 s.", "Its runs, timed or not, include those on the perfect crystal, and any on an element, but not those behind its hull of competing phases."]}}